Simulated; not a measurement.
{"title": "Dissociative adsorption, on bare Ta(110): SiMe₃(NMe₂) dissociates at its bond to NMe₂", "sort": "dissociative adsorption", "process": "Steps of this sort occur in an inhibitor's adsorption for area-selective deposition. These molecules and this surface are one of many combinations that were calculated for comparison, and need not be a working process.", "equation": "SiMe₃(NMe₂) → SiMe₃* + NMe₂*", "notation": "A star marks what is bound to the surface. Me is methyl and NMe₂ is dimethylamido.", "surface": "bare Ta(110)", "molecules": ["SiMe₃(NMe₂), (dimethylamino)trimethylsilane (DMATMS)"], "series": [{"series": "on several surfaces: SiMe₃(NMe₂) dissociates at its bond to NMe₂", "what_changes": "the surface", "here": "bare Ta(110)"}, {"series": "on bare Ta(110): SiMe₃L dissociates at its bond to L", "what_changes": "the ligand L", "here": "NMe₂"}], "method": {"slab": "The slab was cut from the bulk crystal, with 4 atomic layers. The lowest 2 are held at the bulk's places. The cell has r²SCAN+rVV10's own lattice constants. For this record DFT relaxed all but the 32 held atoms of the slab's 64 (Ta₆₄), in a periodic cell of 11.41 by 11.41 Å at 109° (1.23 nm²) that is 25 Å high.", "dft": "Plane-wave PAW DFT in our DFT code, with a cutoff of 510 eV (around which the plane waves fade out), a 3×3 mesh of k-points shifted from Γ by 0.5 and 0.5 of a step, Gaussian smearing of 0.2 eV and a dipole correction. Each gas is one molecule in a box, at the same cutoff. Structures were converged on r²SCAN+rVV10's own forces, to 0.03 eV/Å unless a doubt says otherwise, by our optimiser, in which a learned potential only chooses the next point. Each energy is then a single point with a search for lower electronic states, magnetic ones included. The values in rev-vdW-DF2 and RPBE are such single points on r²SCAN+rVV10's structures, and not those methods' own minima or saddles. RPBE has no dispersion term, so can put a state that dispersion binds, as it does a large adsorbed molecule, far too high.", "search": "Paths were searched with the potential PET-MAD (PET-MAD-S 1.6, learned from r²SCAN without spin), with D3(BJ) added. From 4 choices of reacting atoms it relaxed 329 poses with the bonds half made, tried to climb from 49 of them to saddles, and drove the bonds from 30 other starts, and found 4 paths, repeats included. The choices were of these sorts: over one Ta atom; with the molecule's Si brought to a Ta atom bonded to ten Ta, and its N to a Ta atom bonded to ten Ta; with only the ligand brought to a Ta atom bonded to ten Ta. A second learned potential made 147 further searches for saddles and relaxed 200 poses of the adsorbed gas. 2 of the lowest paths were then tried in DFT. A path, or another reaction altogether, may exist.", "warnings": "The optimiser's points go through the program's interface for dynamics, which can warn of a trajectory's energy whenever the search jumps to an unrelated structure. A real change of electronic state at a given structure shows against its single point, and is then listed as a doubt."}, "known_errors": ["This sort of step missed our check against measurements. Against 10 barriers from the gas to the dissociation of H₂, CH₄ and NH₃ on elemental metals, derived from experiments, r²SCAN+rVV10 was off by 0.34 eV on average (55% of their mean size), and too low in 9. Of 24 differences over 0.3 eV between those cases, r²SCAN+rVV10 had the right sign in 24, and was off by 0.26 eV (35%) on average. Most of the references are for a rigid face, where ours relaxes. That of H₂ on Ru is on the way in from the gas, where ours is a later saddle. No precursor was checked.", "In 97 random steps of this kind, searched with one potential, a second search with twice the tries found a path more than 0.1 eV lower, or one with no barrier, in 16, where barriers averaged 0.9 eV. Three slower ones hadn't ended, and neither search can find a mechanism that wasn't among its routes.", "On our structures, mostly of non-metals, VASP's single points repeated 133 of r²SCAN+rVV10's barriers to 0.008 eV on average (1% of their mean size), and 159 reaction energies to 0.012 eV (1%). A finer k-mesh moved such values by under 0.01 eV on average (under 1%), and by 0.17 eV at most.", "Energies are electronic ones, extrapolated to no smearing, with no zero-point, thermal or entropy terms and no spin–orbit coupling. They hold for this slab and coverage, and the slab's size wasn't varied for this case."], "reacting_bonds": {"where_the_product's_search_began": "with only the ligand brought to a Ta atom bonded to ten Ta", "bonds_to_break": ["Si65–N79"], "pairs_that_the_search_drew_together": ["N79–Ta50"]}, "outcome": "No path for this step was found, so the barrier is unknown. One search ended thus: “The search hadn't ended after 281 DFT calculations.” The product is the lowest that a separate search with the potential found, relaxed by DFT.", "values": [{"quantity": "barrier", "definition": "No path was found.", "eV": null}, {"quantity": "adsorption energy", "definition": "The energy of the adsorbed complex less that of the reactants apart. It's negative where the gas binds, before it reacts. Only places near the reacting sites were searched.", "eV": {"r²SCAN+rVV10": -1.21, "rev-vdW-DF2": -0.94, "RPBE": 0.39}, "agreement": "The slab's 2 methods with dispersion agree on the sign, and span 0.27 eV, or 22% of r²SCAN+rVV10's value. RPBE, without dispersion, has the opposite sign to r²SCAN+rVV10."}, {"quantity": "reaction energy", "definition": "The energy of the surface after the step less that of the reactants apart. It's negative where the step releases energy.", "eV": {"r²SCAN+rVV10": -2.4, "rev-vdW-DF2": -1.89, "RPBE": -0.33}, "agreement": "The slab's 2 methods with dispersion agree on the sign, and span 0.51 eV, or 21% of r²SCAN+rVV10's value. RPBE, without dispersion, has the same sign as r²SCAN+rVV10."}], "notes": ["rev-vdW-DF2's values are less sure, since the program warned of the adsorbed complex (density in vacuum).", "RPBE's values are less sure, since the program warned of the adsorbed complex (density in vacuum)."], "states": {"about": "All of these are r²SCAN+rVV10's, unless a key names another method. An atom's number is its place in the cell, and a bonded neighbour is any atom within about 1.3 times the sum of the covalent radii, which at a saddle can be a mere contact. Energies count from the surface before the step, with any arriving gas far away. Where a molecule has no bound empty level, its LUMO is a state of its box. A d band's centre is taken from 10 eV below the Fermi level to 5 eV above. The dipole is the whole cell's, and is positive where its positive end is on top.", "in_order": [{"state": "the surface before the step", "is": "a minimum", "bonded_neighbours_Å": {"Ta50": "10 Ta at 2.78 to 3.30"}, "bader_charges_e": {"Ta50": -0.13}, "work_function_eV": 4.98, "d_band_centres_from_the_fermi_level_eV": {"Ta50": 0.65}, "dipole_e_Å": 0.04}, {"state": "the arriving gas", "is": "a molecule of SiC₅H₁₅N", "lengths_Å": {"Si65–N79": 1.73}, "bonded_neighbours_Å": {"Si65": "N79 1.73, C70 1.87, C66 1.87, C74 1.88", "N79": "C80 1.45, C78 1.45, Si65 1.73"}, "bader_charges_e": {"Si65": 3.02, "N79": -1.51}, "homo_lumo_gap_eV": {"r²SCAN+rVV10": 4.76}}, {"state": "the adsorbed complex", "is": "a minimum off the path, the lowest that was found with the gas whole, which may lie at another site", "energy_eV": -1.21, "lengths_Å": {"Si65–N79": 1.84, "N79–Ta50": 2.38, "H82–Ta62": 2.62}, "bonded_neighbours_Å": {"Ta50": "N79 2.38, 10 Ta at 2.86 to 3.47", "Ta62": "10 Ta at 2.76 to 3.31", "Si65": "N79 1.84, C70 1.86, C66 1.86, C74 1.88", "N79": "C78 1.49, C80 1.49, Si65 1.84, Ta50 2.38", "H82": "C78 1.10"}, "bader_charges_e": {"Ta50": 0.21, "Ta62": -0.1, "Si65": 2.97, "N79": -1.47, "H82": -0.01, "sum over the atoms from the gas": -0.13}, "work_function_eV": 3.57, "dipole_e_Å": 0.99}, {"state": "the surface after the step", "is": "a minimum", "energy_eV": -2.4, "lengths_Å": {"Si65–N79": 5.7, "N79–Ta50": 2.22}, "bonded_neighbours_Å": {"Ta50": "N79 2.22, 10 Ta at 2.84 to 3.44", "Si65": "C66 1.90, C70 1.93, C74 1.93, Ta58 2.75, Ta54 2.79, Ta59 2.79", "N79": "C78 1.47, C80 1.48, Ta50 2.22, Ta62 2.25"}, "bader_charges_e": {"Ta50": 0.29, "Si65": 1.63, "N79": -1.27, "sum over the atoms from the gas": -1.34}, "work_function_eV": 3.72, "dipole_e_Å": 0.88, "other_bonds_since_the_reactants": "Ta54–Si65, Ta54–C74, Ta54–H77, Ta58–Si65, Ta59–Si65, Ta59–C70, Ta59–H73 and Ta62–N79 formed"}]}, "structures": {"about": "Positions in Å of the reacting groups and the atoms that hold them, with the vacuum along +z. The slab is periodic in its plane, so two bonded atoms may be printed a cell apart. The minima and saddles are r²SCAN+rVV10's.", "the surface before the step": "Ta50 2.85 8.07 12.89; Ta54 5.71 8.07 12.88; Ta58 8.56 8.07 12.89; Ta59 7.61 10.76 12.88; Ta62 0.00 8.07 12.88", "the surface after the step": "Ta50 2.85 8.15 12.99; Ta54 5.70 8.03 13.07; Ta58 8.50 8.10 12.90; Ta59 7.59 10.77 13.07; Ta62 11.39 8.00 12.99; Si65 7.26 8.97 15.18; C66 8.40 8.16 16.45; H67 8.40 7.08 16.34; H68 9.43 8.52 16.33; H69 8.06 8.41 17.46; C70 7.28 10.83 15.72; H71 8.18 10.99 16.31; H72 6.40 11.01 16.34; H73 7.26 11.69 15.01; C74 5.51 8.34 15.72; H75 4.99 9.15 16.24; H76 5.66 7.50 16.41; H77 4.74 7.94 15.01; C78 1.57 6.82 15.55; N79 1.44 8.01 14.70; C80 1.31 9.15 15.63; H81 0.66 6.65 16.15; H82 2.43 6.91 16.24; H83 1.78 5.90 14.98; H84 0.44 9.01 16.30; H85 1.15 10.10 15.11; H86 2.21 9.25 16.26"}, "run_times": ["search for the step's paths with the learned potential PET-MAD and D3(BJ), 2 runs (86 atoms): 5,323 to 18,110 s each on 16 vCPUs (AMD EPYC).", "first guesses at the step's saddles with the learned potential PET-MAD and D3(BJ), 2 runs (86 atoms): 259 to 331 s each on 16 vCPUs (AMD EPYC).", "searches for saddles and their ends with a learned potential, and not DFT, 5 runs (86 atoms): 19 to 944 s each on one shared H100.", "relaxations with a learned potential, and not DFT, 3 runs (86 atoms): 32 to 56 s each on one shared H100.", "checks of the proposed structures with the learned potential PET-MAD and D3(BJ), 3 runs (86 atoms): 17 to 109 s each on 8 vCPUs (AMD EPYC, Intel Xeon).", "r²SCAN+rVV10 relaxation in our DFT code, with the learned potential PET-MAD choosing the steps, 10 runs (64 to 86 atoms): 187 to 3,378 s each on 16 vCPUs (AMD EPYC, Intel Xeon).", "r²SCAN+rVV10 single point in our DFT code, with a search for lower electronic states, 10 runs (64 to 86 atoms): 1,110 to 4,945 s each on 16 vCPUs (AMD EPYC, Intel Xeon).", "r²SCAN+rVV10 relaxation of a molecule in our DFT code, with the learned potential PET-MAD choosing the steps (22 atoms): 36 s on 8 vCPUs (AMD EPYC).", "r²SCAN+rVV10 single point of a molecule in our DFT code, with a search for lower electronic states (22 atoms): 35 s on 8 vCPUs (AMD EPYC).", "r²SCAN+rVV10 search for saddles and their ends in our DFT code, with the learned potential PET-MAD choosing the steps, 2 runs (86 atoms): 54,064 to 54,194 s each on 16 vCPUs (AMD EPYC, Intel Xeon).", "search for the lowest product with the learned potential PET-MAD and D3(BJ) (86 atoms): 338 s on 16 vCPUs (Intel Xeon).", "rev-vdW-DF2 single point of a molecule in our DFT code, with a search for lower electronic states (22 atoms): 20 s on 8 vCPUs (AMD EPYC).", "RPBE single point of a molecule in our DFT code, with a search for lower electronic states (22 atoms): 12 s on 8 vCPUs (AMD EPYC).", "rev-vdW-DF2 single point in our DFT code, with a search for lower electronic states, 4 runs (64 to 86 atoms): 635 to 828 s each on 16 vCPUs (AMD EPYC).", "RPBE single point in our DFT code, with a search for lower electronic states, 4 runs (64 to 86 atoms): 1,051 to 1,653 s each on 16 vCPUs (AMD EPYC, Intel Xeon).", "r²SCAN+rVV10 force constants by finite differences in our DFT code, 4 runs (64 to 86 atoms): 456 to 9,460 s each on 16 vCPUs (AMD EPYC, Intel Xeon).", "r²SCAN+rVV10 force constants by finite differences in our DFT code (22 atoms): 260 s on 8 vCPUs (AMD EPYC).", "turning groups about their bonds, with no energies: 4 s on 4 vCPUs (Intel Xeon)."]}